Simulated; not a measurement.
{"formula": "Ba3Zr2S7", "space_group": "P4_2/mnm", "property": "a calculation that gave no result", "of": "relaxed structure and ground state", "method": {"name": "r²SCAN", "program": "ABINIT 10.8.3", "in_general": "The crystal is relaxed with density functional theory in ABINIT, a plane-wave PAW code, using r²SCAN, a meta-GGA functional, with spin. DFT starts from a learned potential's guess (PET-MAD or PET-OMat) where that lies near the starting structure, and from the starting structure too where the guess goes far. A few collinear magnetic orders are tried wherever a moment survives, and the relaxation keeps the starting symmetry unless such an order lowers it. All this is at 0 K, for perfectly ordered crystals, without zero-point energy, spin–orbit coupling, a Hubbard U or long-range dispersion forces. ABINIT's PAW files are the JTH set, which was made with PBE."}, "notes": ["Its times may leave out other runs that it had begun."], "structure": {"relaxed_in": null, "starting_structure": "a measured one from the Crystallography Open Database", "before_relaxation": {"space_group": "P4_2/mnm", "cell": {"a": 7.057, "c": 25.371}, "sites": [["Ba", "4f", 0.2462, 0.2462, 0], ["Ba", "8j", 0.2605, 0.2605, 0.1815], ["Zr", "8j", 0.2503, 0.2503, 0.4002], ["S", "4e", 0, 0, 0.1089], ["S", "4e", 0, 0, 0.4159], ["S", "4g", 0.2141, 0.7859, 0], ["S", "8h", 0, 0.5, 0.0955], ["S", "8j", 0.2218, 0.2218, 0.302]]}}, "notes_on_the_results": {"notes": ["Our own script stopped ABINIT's run of band energies, because its log had been silent for 30 minutes. But ABINIT logs only the first k-point of such a run, so it was probably still working. That is listed as an error, though the stop was ours."]}, "run_times": {"this_calculation": ["The learned potential PET-MAD, first guess at the structure, which DFT may not use (48 atoms): 22 s on 4 vCPUs (AMD EPYC).", "ABINIT, r²SCAN single point, 2 runs (48 atoms): 26 min (9 k-points, spin-polarised, light settings) and 45 min (18 k-points) on 16 vCPUs (AMD EPYC).", "The learned potential PET-OMat, finite-difference Hessian to precondition DFT's relaxation (48 atoms): 13 s on 4 vCPUs (AMD EPYC).", "ABINIT, r²SCAN relaxation (48 atoms, 9 k-points, 6 steps): 2.6 h on 16 vCPUs (AMD EPYC).", "ABINIT, r²SCAN single point with band energies, unfinished, 2 runs (48 atoms): 83 min (18 k-points) and 91 min (16 k-points) on 16 vCPUs (AMD EPYC).", "Together these used 106 vCPU-hours."]}}